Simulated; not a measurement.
{"formula": "Ba5Dy8Zn4O21", "space_group": "I4/m", "property": "dielectric response", "method": {"name": "r²SCAN perturbation theory, at 0 K", "program": "our DFT code", "known_error": "In our tests against measurements, in r²SCAN, electronic permittivities of main-group and closed-shell compounds were typically 4% too high (65 crystals), and static ones under 20 were 4% off (85, mostly measured at room temperature); in oxides with 4f in the core, three electronic ones were within 7% and four static ones under 30 were 1 to 22% off."}, "notes": ["The indices and the reflectance, at normal incidence, hold well below the gap and above the vibrations, and the polarisability is by Clausius and Mossotti's relation. A single permittivity is a mean over directions, and the single index and the reflectance follow from the mean electronic permittivity. The principal indices are listed lowest first, and the birefringence is their spread.", "Tensors have x along a and y in the plane of a and b, and a Born tensor is that of the atom at its site's listed position, with a row for each direction of the field. An element's sites are numbered in the structure's order.", "The listed frequencies are harmonic, at Γ and transverse, with each degenerate set given once. Stability away from Γ wasn't calculated.", "The remaining notes are on the crystal's structure and ground state.", "Dy is calculated as trivalent, with its 4f electrons held in the core, so their moment and levels are left out. Its PAW file is pslibrary's, regenerated with an added f projector that was set by agreement with VASP.", "The gap in r²SCAN is usually too narrow, but the 4f levels that are left out, above all Pr's and Tb's, can really lie inside a wide gap, and make the real one narrower still."], "structure": {"cell": {"a": 13.743, "c": 5.701}, "sites": [["Ba", "2a", 0, 0, 0], ["Ba", "8h", 0.1392, 0.4649, 0], ["Dy", "8h", 0.1676, 0.7527, 0], ["Dy", "8h", 0.3571, 0.5881, 0], ["Zn", "8h", 0.0406, 0.2509, 0], ["O", "2b", 0, 0, 0.5], ["O", "8h", 0.037, 0.6284, 0], ["O", "16i", 0.0476, 0.8221, 0.2491], ["O", "16i", 0.1476, 0.2583, 0.2467]], "relaxed_in": "r²SCAN", "starting_structure": "a measured one from the Crystallography Open Database"}, "values": {"static_permittivity": 18.6, "electronic_permittivity": 4.2, "ionic_permittivity": 14.4, "refractive_index": 2.05, "principal_refractive_indices": [2.045, 2.05, 2.05], "birefringence": 0.005, "reflectance_below_the_gap": 0.118, "electronic_polarisability_Å3_per_formula_unit": 66.3, "static_permittivity_tensor": [[18.0, 0, 0], [0, 18.0, 0], [0, 0, 20.0]], "electronic_permittivity_tensor": [[4.2, 0, 0], [0, 4.2, 0], [0, 0, 4.18]], "born_charges_e": [{"site": "Ba1", "mean": 2.75, "tensor": [[2.63, -0.02, 0], [0.02, 2.63, 0], [0, 0, 3.01]]}, {"site": "Ba2", "mean": 2.74, "tensor": [[2.74, -0.01, 0], [0.05, 2.78, 0], [0, 0, 2.69]]}, {"site": "Dy1", "mean": 3.77, "tensor": [[3.84, -0.22, 0], [-0.22, 3.73, 0], [0, 0, 3.75]]}, {"site": "Dy2", "mean": 3.73, "tensor": [[3.89, 0.09, 0], [0, 3.58, 0], [0, 0, 3.73]]}, {"site": "Zn", "mean": 2.09, "tensor": [[2.25, 0.14, 0], [0.12, 1.69, 0], [0, 0, 2.34]]}, {"site": "O1", "mean": -2.6, "tensor": [[-2.93, -0.02, 0], [0.02, -2.93, 0], [0, 0, -1.95]]}, {"site": "O2", "mean": -2.46, "tensor": [[-2.52, 0.03, 0], [0.03, -2.7, 0], [0, 0, -2.15]]}, {"site": "O3", "mean": -2.52, "tensor": [[-2.58, -0.08, 0.1], [-0.03, -2.3, -0.49], [0.13, -0.49, -2.69]]}, {"site": "O4", "mean": -2.44, "tensor": [[-2.45, -0.21, -0.09], [-0.25, -2.24, -0.1], [-0.12, -0.15, -2.62]]}], "infrared_active_frequencies_cm-1": [81, 81, 92, 98, 111, 117, 128, 144, 148, 172, 180, 199, 213, 228, 242, 243, 271, 281, 311, 326, 354, 393, 399, 435, 439, 467, 513, 576, 600], "permittivity_that_each_adds": [0.49, 0.86, 0.24, 0.19, 0.4, 0.1, 0.17, 0.05, 0.7, 0.01, 0.85, 0.13, 2.16, 1.3, 1.13, 0.08, 0.19, 1.76, 1.42, 1.75, 0.03, 0.0, 0.07, 0.11, 0.13, 0.07, 0.01, 0.01, 0.0], "other_optical_frequencies_cm-1": [66, 68, 77, 85, 89, 99, 102, 105, 120, 125, 130, 131, 136, 138, 142, 154, 155, 166, 167, 168, 182, 188, 190, 191, 215, 223, 232, 242, 245, 279, 291, 294, 302, 302, 304, 317, 327, 341, 348, 354, 371, 373, 414, 434, 461, 470, 471, 476, 493, 493, 541, 566, 580, 595], "highest_polar_longitudinal_frequency_cm-1": 602}, "ground_state": {"method": "r²SCAN", "program": "our DFT code", "energy_above_hull_meV_per_atom": 0, "magnetic_order_without_4f_moments": "none"}, "notes_on_the_results": {"notes": ["Of the 14.4 that the ions add to the mean permittivity, 2.16 comes from the vibration at 213 cm⁻¹ (kinetic energy 86% O and 12% Zn), 1.76 from that at 281 cm⁻¹ (83% O and 12% Zn) and 1.75 from that at 326 cm⁻¹ (90% O). The lowest vibration that adds 0.1 or more is at 81 cm⁻¹ (81% Ba and 16% Dy), and adds 0.49. The polar vibrations' mean frequency, weighted by what each adds and taken over inverse squares, is 167 cm⁻¹.", "The lowest optical vibration's kinetic energy is 80% Dy and 12% O, and the highest one's 99% O.", "The structure's symmetry forbids piezoelectricity."]}, "run_times": {"this_property": ["Our DFT code, r²SCAN DFPT Γ-point phonons, permittivity and Born charges with their ground state (38 atoms, 24 k-points, 24-point k-mesh for the field's response in a reduced basis): 42 min on 16 vCPUs (Intel Xeon)."]}}